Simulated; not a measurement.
{"formula": "CoRuZnGe", "space_group": "F-43m", "property": "optical response and colour of a metal", "method": {"name": "r²SCAN", "program": "dft", "known_error": "In our tests on 21 metals, its reflectance near 633 nm missed the measured one by 4 percentage points in the median, but by 19 to 28 in copper, TiN and AuAl₂, and in an earlier test by 38 in VN."}, "notes": ["The spectrum is that of independent particles, without local fields or spin–orbit coupling. The free electrons' damping isn't calculated, but taken as 0.1 eV. The transitions between bands are smeared by 0.1 eV, and their lifetimes, which would smooth peaks and dips, are left out.", "A reflectance is a flat surface's at normal incidence, and the colour is that of its mirror reflection in daylight. They and ε are means over polarisations. The film is free-standing and has that mean ε, and the sunlight is AM1.5G. The sphere is far smaller than the wavelength, and a value for a range is a mean over photon energy.", "These are the figures of the magnetic order that is given, and can change much with that order. The plasma energy and colour can be far off if the moments are false. Its magnetic order, with its orbitals, has less symmetry than the structure, and so adds to any difference between polarisations. Domains, or warmth, would average that part out.", "The lowest plasmon is taken as the first energy at which ε₁ rises through zero with an ε₂ under 2, or under 5 if that zero is sharp. The strongest peak of energy loss can lie far higher. Over 8 eV ε₁ often grazes zero, so the plasmon can be many eV wide, and another zero could have counted. Its energy hasn't been tested against measurement.", "The remaining notes are on the crystal's structure and ground state.", "r²SCAN puts the magnetic metals Cr, Fe and Co too low in energy beside many of their compounds, so one that has been made can seem unstable, most of all where that element is among its competing phases."], "caution": "The crystal's structure or ground state is in some doubt; see the notes after the results.", "structure": {"cell": {"a": 5.86}, "sites": [["Co", "4a", 0, 0, 0], ["Ru", "4b", 0.5, 0.5, 0.5], ["Zn", "4c", 0.25, 0.25, 0.25], ["Ge", "4d", 0.75, 0.75, 0.75]], "relaxed_in": "r²SCAN", "starting_structure": "a calculated one from the Open Quantum Materials Database"}, "values": {"unscreened_plasma_energy_of_free_electrons_eV": 4.92, "polarisation_of_plasmon_and_onset": "in the direction in which the crystal conducts best", "lowest_plasmon_eV": 20.47, "interband_onset_eV": null, "reflectance_percent": {"450 nm": 47, "550 nm": 53, "633 nm": 56, "650 nm": 56}, "permittivity_at_633_nm": {"ε1": -3.5, "ε2": 19}, "interband_ε2": {"0.5 eV": 35, "0.75 eV": 26, "1 eV": 24, "1.25 eV": 27, "1.5 eV": 32, "2 eV": 18, "3 eV": 10, "5 eV": 6.2}, "plasmonic_quality_−ε1/ε2_at_633_nm": 0.19, "colour_CIELAB": {"L*": 78, "a*": 2, "b*": 7, "C*": 7}, "sunlight_absorbed_by_an_opaque_piece_percent": 42, "daylight_through_a_10_nm_film_percent": 29, "width_of_hyperbolic_range_eV": null, "absorption_of_a_small_sphere_in_water_um2_per_um3": {"400 to 700 nm": 19, "700 to 1350 nm": 5.1}, "mean_interband_ε2_from_800_to_2500_nm": 29}, "ground_state": {"method": "r²SCAN", "program": "dft", "energy_above_hull_meV_per_atom": 97, "magnetic_order": "antiferromagnetic"}, "notes_on_the_results": {"notes": ["The free electrons' plasma energy is 4.92 eV (5.3 at 41° from a, 5.3 at 36° from b and 3.9 at 55° from c). The plasmon is given for light polarised in the direction in which the crystal conducts best. That polarisation's ε₁ first rises through zero at 1.18 eV, but with an ε₂ of 23 that is too damped to count as a plasmon. The lowest zero that is sharp, or has little loss, is the plasmon at 20.47 eV.", "Up to 8 eV, the mean ε₂ of the transitions between bands has local peaks of 32 at 1.4 eV, 13 at 6.6 eV and 19 at 7.4 eV. For light polarised in the direction in which the crystal conducts best, the ε₂ of the transitions between bands is already over 1 at 0.3 eV, the lowest energy that is looked at, so no onset is given. A clear window, in which it stays under 1 just above the plasmon, is looked for only where the plasmon lies under 5 eV.", "At 633 nm, by axis, ε is −8.4 + 22i at 55° from c, −1.1 + 18i at 35° from c and −1.1 + 18i at 43° from a. Depending on the polarisation, the reflectance runs from 53 to 63%, a contrast of 10 points.", "Between 0.5 and 5 eV, a small sphere of it in water absorbs with its most prominent peak at 4.85 eV, where its cross-section for each volume is 46 μm² per μm³ and ε is 1.8 + 6.8i for the polarisation that absorbs most. The sphere's plasmon needs ε₁ near −3.5 and a small ε₂.", "From 2.63 eV to 3.14 eV, ε₁ is negative for one polarisation and positive for another, and that is the widest of several such stretches. But to count as hyperbolic it has to be larger in size than ε₂ in both, and no such range is 0.05 eV wide. Within that stretch it comes nearest at 2.92 eV, where ε is −2.0 + 11i at 35° from a and 2.1 + 10i at 55° from c.", "The order of its spins splits polarisations that the structure makes alike, so its contrast between polarisations and any hyperbolic range may owe something to that order, and aren't given as values.", "The remaining notes are on the crystal's structure and ground state.", "Only some starts reach its moments, and DFT often gives such a metal moments that the real one lacks, so this one's may not be real."]}, "run_times": {"this_property": ["r²SCAN single point with independent-particle optics (8 atoms, 864 k-points, 113 bands, k·p interpolation between the k-points, spin-polarised): 3.7 min on 4 vCPUs (AMD EPYC)."]}}